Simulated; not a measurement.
{"formula": "Sr2BiSnSe5", "space_group": "Cmc2_1", "property": "plasma frequency and Fermi velocity", "method": {"name": "r²SCAN+rVV10", "program": "The DFT code and BoltzTraP2 26.3.1", "known_error": "In our tests on 28 metals, its plasma frequencies missed the measured ones by 13% in the median and were mostly too high, most of all in the magnets Fe and FeSn, at 1.7 and 2.6 times the measured."}, "notes": ["BoltzTraP2 interpolated the bands from 1367 irreducible k-points. The sums over the Fermi surface are at 300 K, without spin–orbit coupling. The plasma frequency is Drude's, unscreened. All electrons are taken to have one mean free path λ, which isn't calculated. Correlations that make electrons heavier are left out."], "caution": "Some of these results are doubtful; see the notes after them.", "values": {"plasma_frequency_eV": 2.02, "rms_fermi_velocity_1e5_m_per_s": 5.45, "resistivity_times_mean_free_path_1e-16_ohm_m2": 73.5, "lowest_plasma_frequency_eV": 0.27, "highest_plasma_frequency_eV": 3.4, "resistivity_times_mean_free_path_along_best_axis_1e-16_ohm_m2": 27.5, "resistivity_times_mean_free_path_along_worst_axis_1e-16_ohm_m2": null}, "structure": {"cell": {"a": 4.525, "b": 18.393, "c": 12.423}, "sites": [["Sr", "4a", 0, 0.1124, 0], ["Sr", "4a", 0, 0.125, 0.371], ["Bi", "4a", 0, 0.2176, 0.6578], ["Sn", "4a", 0, 0.4437, 0.2301], ["Se", "4a", 0, 0.0443, 0.6284], ["Se", "4a", 0, 0.2828, 0.0071], ["Se", "4a", 0, 0.3121, 0.3218], ["Se", "4a", 0, 0.365, 0.6817], ["Se", "4a", 0, 0.4963, 0.9161]], "relaxed_in": "r²SCAN+rVV10", "starting_structure": "a calculated one from the Alexandria database"}, "ground_state": {"method": "r²SCAN+rVV10", "program": "dft", "energy_above_hull_meV_per_atom": 60, "magnetic_order": "none"}, "notes_on_the_results": {"notes": ["The plasma frequency is 3.40 eV along a, 0.80 along c and 0.27 along b, with a root mean square of 2.02. On their own k-mesh, these sums have 0.15 states per eV and atom at the Fermi level.", "The resistivity times λ is 27.5 × 10⁻¹⁶ Ω m² along a, 240 along c and 3400 along b, with a harmonic mean of 73.5. A product of over 999 isn't given as a value, since it is only rough, and the k-mesh's noise can make it far too low.", "Its free electrons move almost only along one direction. Such a metal often opens a gap by a Peierls distortion, which needs a larger cell or less symmetry than the relaxation allows."]}, "run_times": {"this_property": ["r²SCAN+rVV10 single point with band energies, 10 runs (18 atoms, 120 k-points): from 28 s (bands at 34 k-points) to 4.4 min (bands at 320 k-points) on 16 vCPUs (Intel Xeon), summing to 29 min.", "BoltzTraP2, band interpolation and Boltzmann transport, 5 runs (18 atoms, 4 bands): from 2 s (34 irreducible k-points) to 8 s (1,367 irreducible k-points) on 4 vCPUs (AMD EPYC), summing to 16 s.", "Together these used 7.7 vCPU-hours."]}}